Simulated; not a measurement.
{"material": "amorphous HfAl₂O₅", "nominal_atomic_percent": {"Al": 25.0, "Hf": 12.5, "O": 62.5}, "how_its_cells_were_made": "The learned potential PET-MAD-S 1.6 cooled 6 melts of about 96 atoms (starting temperature 4200 to 4500 K) at 92 to 98 K/ps, with its pressure corrected to DFT's, to 45% of their starting temperature, and then to 300 K in a few ps. VASP, in r²SCAN+rVV10 without spin, then relaxed each glass's atoms and volume at 0 K. Springs kept the hot anions from pairing. So fast a quench leaves more disorder than a real glass has, and the composition may really crystallise or unmix.", "cell": "Number 2 of 6. One cell's values scatter about the glass's.", "atoms_in_the_cell": {"Al": 24, "Hf": 12, "O": 60}, "structure": {"method": "A learned potential's quench, last relaxed in r²SCAN+rVV10 by our DFT code.", "cubic_cell_side_angstrom": 10.204, "positions_angstrom": {"Al": [[1.21, 1.16, 2.27], [9.47, 3.71, 8.71], [1.23, 3.3, 6.38], [8.1, 2.62, 6.45], [5.42, 5.82, 9.28], [7.15, 2.0, 3.25], [9.08, 10.13, 7.73], [5.55, 3.93, 1.7], [4.49, 2.19, 5.13], [7.12, 7.88, 9.06], [9.29, 6.74, 8.06], [0.17, 3.93, 1.04], [2.2, 7.84, 6.52], [10.04, 5.83, 5.59], [3.8, 8.9, 8.45], [0.11, 6.7, 2.65], [3.01, 5.18, 5.78], [2.97, 7.87, 3.83], [9.85, 2.81, 4.01], [1.54, 8.77, 1.18], [7.98, 5.49, 0.81], [6.07, 0.62, 7.56], [6.77, 5.29, 6.8], [4.49, 1.1, 0.29]], "Hf": [[5.66, 8.0, 5.85], [1.73, 1.28, 9.24], [8.89, 9.93, 1.22], [6.1, 8.17, 1.73], [7.37, 2.18, 10.05], [9.03, 9.08, 4.33], [4.05, 3.21, 7.84], [4.04, 0.27, 3.1], [7.55, 5.28, 3.99], [3.18, 5.8, 1.66], [1.51, 0.37, 5.94], [2.0, 5.92, 9.1]], "O": [[0.58, 2.84, 9.69], [1.59, 4.92, 0.73], [7.78, 3.19, 8.28], [0.84, 0.2, 0.71], [8.66, 0.71, 9.55], [3.81, 5.38, 9.9], [8.15, 6.45, 9.52], [7.49, 8.82, 0.34], [2.5, 9.18, 2.59], [3.34, 10.06, 9.69], [5.49, 4.57, 7.94], [4.32, 7.28, 2.41], [0.38, 2.75, 2.38], [6.2, 6.16, 5.21], [9.35, 4.48, 4.42], [9.8, 3.18, 7.01], [8.56, 5.85, 6.67], [1.83, 6.58, 3.06], [2.92, 1.44, 1.86], [6.92, 3.76, 2.87], [9.49, 5.39, 1.87], [8.59, 8.44, 8.09], [6.28, 6.83, 7.72], [5.56, 1.58, 3.86], [6.3, 4.86, 0.39], [3.95, 3.76, 5.58], [2.07, 7.47, 0.21], [3.37, 6.84, 5.44], [7.07, 3.89, 5.74], [10.14, 0.25, 3.15], [0.64, 7.01, 6.93], [9.48, 7.02, 4.25], [0.91, 2.18, 5.03], [7.7, 0.92, 7.04], [3.51, 2.37, 9.53], [5.6, 2.35, 1.05], [5.41, 9.2, 7.61], [5.55, 7.49, 10.01], [9.72, 9.97, 5.94], [5.05, 1.77, 6.74], [5.16, 9.99, 1.5], [1.33, 4.85, 5.43], [4.55, 8.86, 4.36], [2.82, 9.47, 7.06], [5.84, 1.1, 9.2], [7.31, 8.77, 5.38], [8.36, 1.99, 4.55], [2.23, 2.09, 7.26], [4.15, 4.41, 2.54], [7.67, 9.22, 2.8], [0.06, 5.33, 8.74], [7.18, 6.43, 2.29], [0.6, 0.28, 7.99], [3.17, 7.29, 8.03], [3.18, 1.07, 4.77], [2.59, 4.64, 7.51], [8.71, 3.83, 0.27], [1.69, 8.69, 4.98], [10.12, 8.19, 1.74], [7.96, 1.47, 1.76]]}}, "density": {"method": "The volume that VASP's r²SCAN+rVV10 gave after the learned potential's quench.", "known_error": "It was 4% from the measured density (root mean square) in 45 oxide glasses and dense films.", "g_per_cm3": 5.86}, "thermal_conductivity": {"method": "Calculated by the harmonic theory of Allen and Feldman, in r²SCAN+rVV10 without spin, by our plane-wave PAW DFT code. That relaxed the cell's atoms again at its volume, to 0.003 eV/Å, and found its force constants by perturbation theory, at 500 eV and Γ. They were interpolated to 4×4×4 wavevectors, with the long-ranged forces of the Born charges. A mode's diffusivity sums its couplings to the others by the heat flux, and we gave that sum's delta function a Gaussian's standard deviation of 1.5 meV, which is four spacings of the lower half of the modes. The modes have Bose–Einstein statistics, and the structure is frozen at every temperature. Anharmonicity, the long free paths of sound waves, any electrons' heat and a film's interfaces are left out.", "known_error": "It usually reads low, and it failed its check on films. For about 55 bulk oxide glasses at room temperature, it gave a median 0.8 of the measured value, and 0.65 to 1.1 for eight in ten. About a quarter of those were measured as diffusivities, which we multiplied by our own heat capacities. For 19 oxide and nitride films the median was 0.8 too, but that range was 0.5 to 1.6, and it predicted the changes between one laboratory's films no better than assuming none. In–Zn and In–Ga–Zn oxides read 0.45 to 0.75, and no oxide of Hf or Zr could be checked. Other temperatures are nearly unchecked, and the cold values can be much lower still, as Si₃N₄'s was at 100 K.", "at_300_k_w_per_m_k": 1.06, "along_x_y_and_z_at_300_k_w_per_m_k": [1.04, 1.06, 1.07], "by_temperature_w_per_m_k": {"100 K": 0.412, "150 K": 0.635, "200 K": 0.815, "250 K": 0.953, "300 K": 1.06, "400 K": 1.19, "500 K": 1.27, "600 K": 1.31}}, "dielectric_response": {"method": "Perturbation theory in r²SCAN+rVV10 by our DFT code, on a shifted 2×2×2 mesh, with the ions' part from the harmonic modes at Γ. One soft mode can dominate that part in a cell.", "known_error": "These weren't themselves checked against measurements. In 356 oxide cells both constants were a median 2% above those of a method in VASP, whose static constant erred by about 25% against measured oxides. That one was 1.6 to 1.8 times too high for five of nine films with much La or Zr, and only 0.4 to 0.6 of the four highest measured constants, those of Nb₂O₅, SrTa₂O₆, LaLuO₃ and a bismuth borate.", "electronic_dielectric_constant": 3.46, "static_dielectric_constant": 12.8, "mean_born_charges_e": {"Al": 2.93, "Hf": 4.72, "O": -2.12}}, "run_times": ["r²SCAN+rVV10 relaxation, perturbation theory with a field and Allen–Feldman sums in our DFT code (96 atoms): 404 s on 16 vCPUs (AMD EPYC)."]}